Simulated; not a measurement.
{"material": "Al0.75Sc0.25N with Hf on 6.25% of the cation sites and compensating vacancies on 2.08% of the cation sites, as a (0001) film at -2% biaxial strain", "series": ["Al0.75Sc0.25N with 3 Hf on cation sites and 1 cation vacancy, in a cell of 48 formula units, as a film: the strain changes", "Al0.75Sc0.25N with 3 X on cation sites and 1 cation vacancy, in a cell of 48 formula units, as a film at -2% strain: the element X changes"], "method": "Plane-wave PAW DFT in our DFT code, with static nuclei, in a neutral periodic cell of 48 formula units, Al32Sc12Hf3N48. Structures were searched with the learned potential PET-MAD, which also proposed the steps, and relaxed on r²SCAN+rVV10's forces at the k-point (¼, ¼, ¼). Values in r²SCAN, PBEsol and LDA are each relaxed again in that functional, on its own lattice, and HSE06's are single points on the r²SCAN+rVV10 structures. Energies, gaps and charges are taken on four k-points that include Γ, after a search for lower electronic states, which also tries spin in the main method, and in the others if the gap is narrow. A gap is between the last filled and the first empty level there, a defect's included. The smooth cutoff is centred at 570 eV, or 510 eV in HSE06. The film is a bulk cell with no surfaces, whose plane is held at this strain from the same composition's stress-free wurtzite phase (positive is tensile). Its height is free. The cations are in one fixed quasi-random arrangement. Coordinations are Hoppe's effective ones, with their weighted bond lengths. PET-MAD tried each compensating vacancy or guest anion on each site in turn, separately in each stress-free phase. The layered structure is the wurtzite's own cell, relaxed with each column's mean buckling held at zero, so it needn't be a minimum. Two cells' levels are lined up by the mean electrostatic potential at their N atoms. There is no vibrational, surface or interface energy.", "known_errors": ["The checks against measurements give mean differences, for r²SCAN+rVV10 unless another method is named. Our marks were set beforehand. A value's is in brackets, and changes between compositions or stresses have to be within 50% of their size, with 80% going the right way.", "The lattice constant a, against AlScN and GaScN films: 0.8% off on 13 values (mark 1%); the changes are 31% off; 9 of 9 go the right way. This met our marks.", "The ratio c/a, against AlScN, AlBN, GaScN and ZnMgO films: 0.9% off on 20 values (mark 1.5%); the changes are 33% off; 12 of 12 go the right way. This met our marks.", "The HSE06 gap, against AlScN, AlBN, AlYN and ZnMgO films: 12% off on 13 values (mark 10%); the changes are 39% off; 7 of 8 go the right way. This missed our marks.", "The dopant's share past which rock salt is lower than wurtzite, against where it first appears in films: 33% off on 4 values (mark 25%). This missed our marks. It's 49% against 35 to 40% in AlScN, 37% against 58% in ZnMgO, and 19% against 30% in AlCrN.", "Other dopants weren't checked, nor the effects of vacancies or strain.", "VASP's r²SCAN+rVV10 differs by 1% on 7 energies (of 339 meV per formula unit on average).", "In undoped crystals, on 33 energies (of 350 meV per formula unit on average), the differences from the RPA are 3% for r²SCAN+rVV10, 5% for r²SCAN, 9% for PBEsol, 6% for LDA and 4% for HSE06.", "A doped cell's stress-free phases are searched twice, the second time harder. So a lower form may remain.", "Another quasi-random arrangement of the dopants changed 36 energies between phases by 5% on average, and 27 meV per formula unit at most."], "energy_over_the_wurtzite_phase_meV_per_formula_unit": {"layered hexagonal (held flat)": {"r²SCAN+rVV10": 318.5, "r²SCAN": 325.7, "PBEsol": 273.1, "LDA": 273.1, "HSE06": 316.3, "methods_agree_on_the_sign": "yes"}}, "lowest_of_these": {"r²SCAN+rVV10": "wurtzite", "r²SCAN": "wurtzite", "PBEsol": "wurtzite", "LDA": "wurtzite", "HSE06": "wurtzite"}, "changes": {"from": "Al0.75Sc0.25N with Hf on 6.25% of the cation sites and compensating vacancies on 2.08% of the cation sites, as a (0001) film at 0% biaxial strain", "the layered hexagonal (held flat) phase's energy over the wurtzite phase's, in meV per formula unit": {"r²SCAN+rVV10": 121.8, "r²SCAN": 120.0, "PBEsol": 117.3, "LDA": 121.3, "HSE06": 119.8, "methods_agree_on_the_sign": "yes"}, "the wurtzite phase's gap, in eV": {"r²SCAN+rVV10": -0.07, "r²SCAN": -0.08, "PBEsol": -0.03, "LDA": -0.01, "HSE06": -0.08, "methods_agree_on_the_sign": "too close to tell"}, "the wurtzite phase's last filled and first empty levels, in eV": {"HSE06": [0.06, -0.02]}}, "phases": {"wurtzite": {"search": "PET-MAD relaxed 17 starts, of which 17 kept this phase, and r²SCAN+rVV10 refined 1.", "r²SCAN+rVV10": {"a_A": 3.208, "c_A": 5.037, "c_over_a": 1.57, "mean_u": 0.3937, "least_and_most_buckling_of_a_column_A": [0.07, 0.65], "volume_per_cation_site_A3": 22.45, "by_element": {"Al": {"coordination": 4.0, "bond_A": 1.887, "bader_charge_e": 2.5}, "Sc": {"coordination": 4.0, "bond_A": 2.064, "bader_charge_e": 1.88}, "Hf": {"coordination": 4.4, "bond_A": 2.073, "bader_charge_e": 2.35}, "N": {"coordination": 3.7, "bond_A": 1.926, "bader_charge_e": -2.28}}, "mean_stress_in_the_plane_GPa": -6.7}, "r²SCAN": {"a_A": 3.211, "c_A": 5.051}, "PBEsol": {"a_A": 3.216, "c_A": 5.026}, "LDA": {"a_A": 3.193, "c_A": 4.975}, "gap_eV": {"r²SCAN+rVV10": 2.79, "r²SCAN": 2.8, "PBEsol": 2.45, "LDA": 2.45, "HSE06": 3.61}, "lowest_sites_found": [{"what": "cation vacancy", "bonded_sites": ["N", "N", "N", "N"], "nearest_dopant_A": 3.1}]}, "layered hexagonal (held flat)": {"r²SCAN+rVV10": {"a_A": 3.208, "c_A": 4.611, "c_over_a": 1.437, "mean_u": 0.5, "least_and_most_buckling_of_a_column_A": [0.0, 0.0], "volume_per_cation_site_A3": 20.55, "by_element": {"Al": {"coordination": 3.3, "bond_A": 1.815, "bader_charge_e": 2.52}, "Sc": {"coordination": 4.1, "bond_A": 2.02, "bader_charge_e": 1.85}, "Hf": {"coordination": 4.4, "bond_A": 2.015, "bader_charge_e": 2.33}, "N": {"coordination": 3.2, "bond_A": 1.863, "bader_charge_e": -2.28}}, "mean_stress_in_the_plane_GPa": -32.9}, "r²SCAN": {"a_A": 3.211, "c_A": 4.639}, "PBEsol": {"a_A": 3.216, "c_A": 4.575}, "LDA": {"a_A": 3.193, "c_A": 4.518}, "gap_eV": {"r²SCAN+rVV10": 2.04, "r²SCAN": 2.09, "PBEsol": 1.58, "LDA": 1.51, "HSE06": 2.79}, "last_filled_and_first_empty_levels'_shifts_from_the_wurtzite_phase_eV": {"HSE06": [0.57, -0.25]}}}, "r²SCAN+rVV10_structure_of_the_wurtzite_phase": {"cell_A": [[9.624, 0.0, 0.0], [0.0, 11.113, 0.0], [0.0, 0.0, 10.074]], "fractional_positions": {"Al": "0.0001 0.0041 0.0035; 0.1613 0.2511 0.0029; 0.9994 0.1636 0.2524; 0.1635 0.4072 0.2485; 0.9964 0.9996 0.5041; 0.1532 0.2538 0.5014; 0.9975 0.1624 0.7562; 0.1644 0.4173 0.7561; 0.0000 0.4914 0.9988; 0.1578 0.9229 0.2584; 0.0067 0.4992 0.5053; 0.1606 0.7540 0.5130; 0.9927 0.6695 0.7537; 0.1616 0.9213 0.7509; 0.3293 0.1724 0.2656; 0.5010 0.4076 0.2629; 0.5083 0.2451 0.4970; 0.3315 0.4956 0.0070; 0.4985 0.7568 0.0005; 0.5058 0.9234 0.2611; 0.5130 0.7543 0.5035; 0.5012 0.9159 0.7467; 0.8392 0.2452 0.0044; 0.6672 0.1614 0.2571; 0.6733 0.9973 0.5062; 0.8371 0.2340 0.5047; 0.6718 0.1564 0.7513; 0.8366 0.7577 0.9991; 0.8339 0.9247 0.2585; 0.8299 0.7530 0.5058; 0.6741 0.6837 0.7533; 0.8416 0.9180 0.7493", "Sc": "0.1611 0.7510 0.9831; 0.3284 0.0031 0.0100; 0.4996 0.2513 0.0013; 0.3301 0.9942 0.4860; 0.3267 0.1672 0.7339; 0.5058 0.4172 0.7202; 0.3357 0.6732 0.2460; 0.3328 0.4978 0.4833; 0.3378 0.6669 0.7421; 0.6719 0.9944 0.9951; 0.8223 0.4096 0.2775; 0.6629 0.6698 0.2493", "Hf": "0.9994 0.6684 0.2496; 0.8387 0.4123 0.7109; 0.6719 0.5037 0.9726", "N": "0.9984 0.0025 0.1930; 0.1640 0.2450 0.1935; 0.0010 0.1593 0.4404; 0.1504 0.4105 0.4324; 0.0020 0.0028 0.6918; 0.1411 0.2602 0.6898; 0.0010 0.1658 0.9459; 0.1665 0.4168 0.9467; 0.0026 0.4924 0.1884; 0.1624 0.7656 0.1892; 0.9999 0.6652 0.4534; 0.1441 0.9079 0.4428; 0.0158 0.5126 0.6937; 0.1516 0.7574 0.7057; 0.9805 0.6538 0.9445; 0.1555 0.9273 0.9368; 0.3302 0.0042 0.2272; 0.4993 0.2422 0.2098; 0.3260 0.1795 0.4567; 0.5034 0.4031 0.4476; 0.3311 0.9854 0.6937; 0.5176 0.2361 0.6863; 0.3196 0.1741 0.9405; 0.4876 0.4223 0.9348; 0.3322 0.4857 0.2007; 0.4977 0.7717 0.1850; 0.3331 0.6881 0.4577; 0.5175 0.9161 0.4459; 0.3187 0.4924 0.6874; 0.5159 0.7568 0.6906; 0.3446 0.6590 0.9561; 0.4929 0.9116 0.9329; 0.6682 0.0010 0.2020; 0.8323 0.2380 0.1949; 0.6719 0.1594 0.4447; 0.8516 0.4012 0.4873; 0.6712 0.9937 0.6988; 0.8330 0.2254 0.6912; 0.6795 0.1701 0.9377; 0.8503 0.4017 0.9367; 0.6543 0.4893 0.1835; 0.8381 0.7670 0.1864; 0.6724 0.6839 0.4429; 0.8366 0.9183 0.4473; 0.6778 0.5192 0.7478; 0.8381 0.7558 0.6942; 0.6683 0.6905 0.9484; 0.8531 0.9134 0.9362"}}, "run_times": ["one phase's search with PET-MAD, and its r²SCAN+rVV10 relaxations in our DFT code (95 atoms): 389 s on 4 vCPUs (AMD EPYC).", "one phase's search with PET-MAD, and its r²SCAN+rVV10 relaxations in our DFT code (95 atoms): 400 s on 8 vCPUs (AMD EPYC).", "one phase's r²SCAN+rVV10 relaxations in our DFT code as a clamped film, with starts and steps from PET-MAD (95 atoms): 121 s on 8 vCPUs (AMD EPYC).", "one route's r²SCAN+rVV10 relaxations and elastic bands in our DFT code, with starts and steps from PET-MAD (95 atoms): 923 s on 8 vCPUs (AMD EPYC 9755).", "r²SCAN+rVV10 single points in our DFT code, with a search for lower electronic states and Bader charges (95 atoms): 576 s on 8 vCPUs (AMD EPYC 9755).", "the phases, bands and saddle relaxed again in r²SCAN, in our DFT code, with steps from PET-MAD (95 atoms): 667 s on 8 vCPUs (AMD EPYC 9755).", "r²SCAN single points in our DFT code, with a search for lower electronic states (95 atoms): 297 s on 8 vCPUs (AMD EPYC 9755).", "the phases, bands and saddle relaxed again in PBEsol, in our DFT code, with steps from PET-MAD (95 atoms): 562 s on 8 vCPUs (AMD EPYC 9755).", "PBEsol single points in our DFT code, with a search for lower electronic states (95 atoms): 54 s on 8 vCPUs (AMD EPYC 9755).", "the phases, bands and saddle relaxed again in LDA, in our DFT code, with steps from PET-MAD (95 atoms): 480 s on 8 vCPUs (AMD EPYC 9755).", "LDA single points in our DFT code, with a search for lower electronic states (95 atoms): 52 s on 8 vCPUs (AMD EPYC 9755).", "HSE06 single points in our DFT code, with a search for lower electronic states (95 atoms): 29 s on one H100."]}